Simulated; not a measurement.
{"formula": "C12H10Cl3N2Sb", "space_group": "P-1", "property": "surface energy and band edges", "of": {"face": "(1 -1 0)", "termination": "H, with Cl at 0.10 Å beneath it as cut"}, "method": {"name": "r²SCAN+rVV10 on a slab, with HSE06 for the band edges that are marked so", "program": "dft", "known_error": "In our tests on ten faces, ionisation energies were on average 0.4 eV off in HSE06 and 0.8 in r²SCAN, and up to 1.1 and 1.7 too low (MgO), and seven faces' affinities 0.3 and 0.4 eV off on average, and up to 0.9 and 1.2; the surface energy is untested."}, "notes": ["Layers, chains or molecules can stay where the learned potential left them, with forces under the limit, so the outer atoms' moves are unsure.", "The cut breaks only long contacts, 3.2 H–Cl (2.58 to 2.62 Å) per nm², for the two new faces together.", "The slab is bare and stoichiometric. A learned potential (PET-OMat) chose its cut and starting positions, from which r²SCAN+rVV10 relaxed it, with its middle held. A reconstruction may have been missed.", "The values leave out spin–orbit coupling.", "The remaining notes are on the crystal's structure and ground state.", "The gap in r²SCAN+rVV10 is typically 20 to 30% too narrow, by our tests."], "values": {"surface_energy_J_per_m2": 0.15, "ionisation_energy_eV": 5.76, "electron_affinity_eV": 3.81, "ionisation_energy_hse06_eV": 6.18, "electron_affinity_hse06_eV": 3.5, "gap_at_face_eV": 1.95, "tensile_surface_stress_averaged_over_directions_N_per_m": -0.1, "outer_atoms_move_out_from_slab_middle_A": {"H": 0.21}}, "structure": {"cell": {"a": 8.879, "b": 8.995, "c": 9.318, "alpha": 79.52, "beta": 68.19, "gamma": 75.48}, "sites": [["N", "2i", 0.0794, 0.1264, 0.2121], ["N", "2i", 0.2666, 0.2389, 0.7236], ["H", "2i", 0.0843, 0.6936, 0.8553], ["H", "2i", 0.074, 0.506, 0.1293], ["H", "2i", 0.1635, 0.4065, 0.5852], ["H", "2i", 0.2548, 0.9595, 0.2775], ["H", "2i", 0.3139, 0.6025, 0.5921], ["H", "2i", 0.3081, 0.5733, 0.1482], ["H", "2i", 0.3802, 0.085, 0.864], ["H", "2i", 0.4248, 0.1412, 0.2705], ["H", "2i", 0.455, 0.737, 0.1216], ["H", "2i", 0.4922, 0.6796, 0.685], ["C", "2i", 0.0294, 0.2763, 0.1711], ["C", "2i", 0.1178, 0.3857, 0.1628], ["C", "2i", 0.2202, 0.0814, 0.2444], ["C", "2i", 0.249, 0.3803, 0.6487], ["C", "2i", 0.2625, 0.3418, 0.201], ["C", "2i", 0.3138, 0.1843, 0.2408], ["C", "2i", 0.3335, 0.4884, 0.6528], ["C", "2i", 0.3495, 0.4591, 0.1993], ["C", "2i", 0.3719, 0.2004, 0.8034], ["C", "2i", 0.4434, 0.4504, 0.7358], ["C", "2i", 0.4627, 0.3007, 0.8114], ["C", "2i", 0.47, 0.434, 0.2608], ["Sb", "2i", 0.0799, 0.0542, 0.7772], ["Cl", "2i", 0.0406, 0.773, 0.4033], ["Cl", "2i", 0.2371, 0.8237, 0.9796], ["Cl", "2i", 0.3023, 0.9173, 0.5708]], "relaxed_in": "r²SCAN+rVV10", "starting_structure": "a measured one from the Crystallography Open Database", "slab": {"atoms": 224, "thickness_A": 21.6, "surface_cell": {"a": 9.32, "b": 14.13, "gamma": 110.4}}}, "ground_state": {"method": "r²SCAN+rVV10", "program": "dft", "energy_above_hull_meV_per_atom": 225, "magnetic_order": "none"}, "run_times": {"this_property": ["The learned potential PET-OMat, first guess at the structure, which DFT may not use (56 atoms): 19 s on 4 vCPUs (Intel Xeon).", "The learned potential PET-OMat, screening and relaxations of candidate slabs, 6 runs: from 9 s (at most 128 atoms) to 17 min (at most 200 atoms, 1 face) on 16 vCPUs (AMD EPYC), summing to 52 min.", "r²SCAN+rVV10 relaxation in a fixed cell, 8 runs (4 k-points, cell with vacuum): from 56 s (112 atoms, 11 steps) to 6.7 min (280 atoms, 21 steps) on 16 vCPUs, summing to 20 min.", "r²SCAN+rVV10 single point, 15 runs: from 9 s (56 atoms, 20 k-points) to 2.1 min (168 atoms, 6 k-points, cell with vacuum) on 16 vCPUs, summing to 10 min.", "r²SCAN+rVV10 single point with band energies, 6 runs: from 8 s (56 atoms, 12 k-points, bands at 1 k-point) to 3.1 min (280 atoms, 4 k-points, bands at 14 k-points, cell with vacuum) on 16 vCPUs (AMD EPYC), summing to 8.3 min.", "HSE06 single point with band energies (56 atoms, 18 k-points, bands at 2 k-points): 25 s on 32 vCPUs (AMD EPYC).", "HSE06 single point, 4 runs (cell with vacuum): from 86 s to 2.1 min (both of those: 112 atoms, 4 k-points) on 16 vCPUs (AMD EPYC), summing to 7.3 min.", "Together these used 26 vCPU-hours.", "These runs were for 4 cuts of its faces together."]}}